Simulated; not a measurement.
{"material": "amorphous La₂Si₂O₇", "defect": "Cu in place of Si", "method": "These results are calculated by density functional theory, in the hybrid HSE06 unless a key names another functional. The film is modelled by 6 periodic cells, with no surface, which were chosen from 8 for a low energy, a wide gap and few dangling bonds. First the learned potential PET-MAD-S 1.6 quenched them from the melt at about 70 K/ps, with springs to keep hot anions from pairing. r²SCAN then aged each by keeping whichever of over 100 local disturbances lowered it, and r²SCAN+rVV10 relaxed it to zero stress. Plain r²SCAN then relaxed its atoms once more. Each site is a random Si atom of a cell. The film only relaxes about the defect, and isn't melted or annealed with it, so an impurity that was there during growth may be bonded otherwise. Our plane-wave PAW DFT code relaxed each charge at fixed volume and spin, first in r²SCAN (500 eV) from distorted starts and from the neighbouring charges' structures, and then in HSE06 (450 eV) from the best of those, and at some sites also from the bond that two holes make in the cell with nothing added, at Γ. Spin–orbit coupling and zero-point motion are left out. Charged cells have Kumagai and Oba's correction, and vertical levels that of Gake et al., both in our own code, with the film's dielectric constants from perturbation theory in r²SCAN, at Γ in one to three of its cells. A carrier that is trapped away from the defect gets a point charge of its own, even in a neutral cell. Where such a neutral has one pair and no spin, the defect's point charge is shifted by the dipole of the ions' moves. With a distant carrier the correction is rough, and can be off by more than the error stated below.", "known_error": "In our tests, mostly on vacancies, H and main-group guests in oxides and nitrides, a site's thermodynamic level in HSE06 moved by 0.05 eV in VASP at the same structures (root mean square), by 0.2 in a cell four times as large, and by 0.2 with 60% more starts, which moved a mean of six sites by 0.1. Most hardly moved, and a few by 1 eV or more. Those starts moved HSE06's vertical levels by 0.4 eV, and formation energies in both HSE06 and r²SCAN by 0.2, apart from two sites in Si₃N₄. Where we compared them, HSE06's gaps of such cells lay from about 1.5 eV under measured ones (SiO₂ and AlN) to about 1 over (Nb₂O₅), so whether a level near an edge is in a real film's gap isn't settled.", "check_against_measurements": "In HSE06, eleven vertical levels in amorphous oxides were 0.9 eV from measured absorption, photoemission and detrapping energies (root mean square), which misses our bar of 0.6, though an absorption also has the attraction that these leave out. The error in a change was 1.2 eV, against 2.1 for predicting none. HSE06's thermodynamic levels in two silicate glasses failed against redox potentials in melts: under 80% of pairs were in order, and changes were worse than predicting none. A melt compensates each charge and these cells don't, and the errors follow the defect's charge, by about 1 eV for each unit.", "definitions": "A level is the Fermi level at which two relaxed charges are equal in energy, whatever barrier lies between them. A vertical level keeps the atoms of its first charge, and has no attraction between electron and hole. Each method's edges are its own highest filled and lowest empty levels of the same cell with nothing added. They can be tail states, and they and the film's own traps can lie on the miscoordinated atoms that a fast quench leaves. U is the level at which a charge gains an electron less that at which it loses one. It is given only at sites where every carrier is on or beside the defect, and the spin on the Cu changes in both steps with no bond between anions made or broken, so its mean needn't be the difference of the mean levels. A carrier counts as spread if under about half of it lies in a sphere of 15 atoms' volume. So small a cell can't hold a shallow, hydrogen-like state. A state with no unpaired electron is spin-restricted. Some vertical levels' final states were also tried with two unpaired electrons, of parallel or opposed spins, and the lowest that is on or beside the defect counts. Each method has its own state of each charge, which is the lowest that it found before any correction, except that one with a spread carrier has to be 0.7 eV lower to count, and one with a carrier trapped elsewhere 0.5 eV. Charges that weren't tried can be lower, as the film itself can trap further carriers. A bond is any contact within 0.45 Å of the covalent radii's sum that no third atom bridges at over 80°. But two cations, or two anions, that have two N or O neighbours in common count as bonded only if they share a filled orbital near the gap. Formation energies have the Fermi level at the method's own valence edge, and exchange atoms with fcc Cu and Si. They leave out what the glass itself gained, where undoing the defect shows a gain. If the Cu held all the change, its formal valence would be the charge plus 4.", "charges_tried": ["0", "−1", "−2", "−3"], "sites": 6, "levels": [{"charges": "0/−1", "above_valence_edge_in_hse06_ev": null, "below_conduction_edge_in_hse06_ev": null, "above_valence_edge_by_site_in_hse06_ev": [null, 1.94, 1.46, null, 2.14, null], "above_valence_edge_where_all_carriers_are_on_or_beside_the_defect_in_hse06_ev": null, "above_valence_edge_in_r2scan_ev": null, "notes_on_hse06": ["At 3 of the 6 sites there is no value, as at charge 0 two holes may do better in the bond that they make in the cell with nothing added, which the search didn't settle.", "At 1 of the 6 sites the spin changes on the atoms beside the Cu, and hardly on the Cu itself.", "At 1 of the 6 sites a carrier lies mainly on the film's atoms beyond the defect's first neighbours at charge 0, in a trap that the film has anyway or that the defect made."]}, {"charges": "−1/−2", "above_valence_edge_in_hse06_ev": {"mean": 1.91, "standard_deviation": 0.34, "sites": 6}, "below_conduction_edge_in_hse06_ev": {"mean": 3.93, "standard_deviation": 0.28, "sites": 6}, "above_valence_edge_by_site_in_hse06_ev": [1.92, 2.34, 2.13, 2.03, 1.41, 1.62], "above_valence_edge_in_r2scan_ev": {"mean": 1.55, "standard_deviation": 0.32, "sites": 6}, "notes_on_hse06": ["At 2 of the 6 sites the spin changes on the atoms beside the Cu, and hardly on the Cu itself."]}, {"charges": "−2/−3", "above_valence_edge_in_hse06_ev": {"mean": 3.83, "standard_deviation": 0.26, "sites": 6}, "below_conduction_edge_in_hse06_ev": {"mean": 2.0, "standard_deviation": 0.26, "sites": 6}, "above_valence_edge_by_site_in_hse06_ev": [3.76, 3.83, 4.05, 3.84, 3.37, 4.12], "above_valence_edge_in_r2scan_ev": {"mean": 2.98, "standard_deviation": 0.17, "sites": 6}}, {"charges": "0/−2", "above_valence_edge_in_hse06_ev": null, "below_conduction_edge_in_hse06_ev": null, "above_valence_edge_by_site_in_hse06_ev": [null, 2.14, 1.8, null, 1.77, null], "above_valence_edge_where_all_carriers_are_on_or_beside_the_defect_in_hse06_ev": null, "above_valence_edge_in_r2scan_ev": null, "notes_on_hse06": ["At 3 of the 6 sites there is no value, as at charge 0 two holes may do better in the bond that they make in the cell with nothing added, which the search didn't settle.", "At 1 of the 6 sites a carrier lies mainly on the film's atoms beyond the defect's first neighbours at charge 0, in a trap that the film has anyway or that the defect made."]}], "vertical_levels": [{"from_charge": "0", "to_charge": "−1", "above_valence_edge_in_hse06_ev": null, "below_conduction_edge_in_hse06_ev": null, "above_valence_edge_by_site_in_hse06_ev": [null, 5.07, 2.75, null, null, null], "notes_on_hse06": ["At 4 of the 6 sites there is no value, as a carrier lay away from the defect, the orbital nearest the gap wasn't the defect's, the changed state wasn't found on it, a calculation failed, or a relaxed state is in doubt. Any mean leaves such sites out."]}, {"from_charge": "−1", "to_charge": "0", "above_valence_edge_in_hse06_ev": {"mean": 0.0, "standard_deviation": 0.09, "sites": 3}, "below_conduction_edge_in_hse06_ev": {"mean": 5.85, "standard_deviation": 0.03, "sites": 3}, "above_valence_edge_by_site_in_hse06_ev": [null, 0.03, 0.07, -0.11, null, null], "notes_on_hse06": ["At 3 of the 6 sites there is no value, as a carrier lay away from the defect, the orbital nearest the gap wasn't the defect's, the changed state wasn't found on it, a calculation failed, or a relaxed state is in doubt. Any mean leaves such sites out.", "At 1 of the 6 sites it lies within the valence band."]}, {"from_charge": "−1", "to_charge": "−2", "above_valence_edge_in_hse06_ev": {"mean": 3.37, "standard_deviation": 0.32, "sites": 6}, "below_conduction_edge_in_hse06_ev": {"mean": 2.47, "standard_deviation": 0.28, "sites": 6}, "above_valence_edge_by_site_in_hse06_ev": [3.41, 3.94, 3.35, 3.31, 2.99, 3.21]}, {"from_charge": "−2", "to_charge": "−1", "above_valence_edge_in_hse06_ev": {"mean": 0.61, "standard_deviation": 0.3, "sites": 6}, "below_conduction_edge_in_hse06_ev": {"mean": 5.23, "standard_deviation": 0.23, "sites": 6}, "above_valence_edge_by_site_in_hse06_ev": [0.7, 0.8, 0.99, 0.67, 0.21, 0.28]}, {"from_charge": "−2", "to_charge": "−3", "above_valence_edge_in_hse06_ev": {"mean": 5.35, "standard_deviation": 0.28, "sites": 6}, "below_conduction_edge_in_hse06_ev": {"mean": 0.49, "standard_deviation": 0.28, "sites": 6}, "above_valence_edge_by_site_in_hse06_ev": [5.18, 5.58, 5.68, 5.1, 5.02, 5.51]}, {"from_charge": "−3", "to_charge": "−2", "above_valence_edge_in_hse06_ev": {"mean": 2.24, "standard_deviation": 0.31, "sites": 6}, "below_conduction_edge_in_hse06_ev": {"mean": 3.6, "standard_deviation": 0.29, "sites": 6}, "above_valence_edge_by_site_in_hse06_ev": [2.24, 2.08, 2.5, 2.48, 1.69, 2.43]}], "u_by_charge_in_hse06_ev": {"−2": {"mean": 1.77, "standard_deviation": 0.19, "sites": 4}}, "states_in_hse06": [{"charge": "0", "sites_by_where_its_carriers_lie": null, "sites_where_it_is_the_lowest_of_the_charges_tried_somewhere_in_the_gap": 3, "sites_where_the_lowest_charge_is_unknown_as_one_has_no_energy": 3, "sites_by_unpaired_electrons": null, "sites_by_element_with_most_spin": null, "sites_with_a_new_bond_between_anions": null, "spin_on_the_added_Cu_where_the_state_has_unpaired_electrons": null, "bonds_of_the_added_Cu": null, "formation_energy_in_r2scan_ev": null}, {"charge": "−1", "sites_by_where_its_carriers_lie": {"on or beside the defect": 6}, "sites_where_it_is_the_lowest_of_the_charges_tried_somewhere_in_the_gap": 2, "sites_where_the_lowest_charge_is_unknown_as_one_has_no_energy": 3, "sites_by_unpaired_electrons": {"2": 4, "0": 2}, "sites_by_element_with_most_spin": {"Cu": 2, "O": 2}, "spin_on_the_added_Cu_where_the_state_has_unpaired_electrons": {"mean": 0.89, "standard_deviation": 0.1, "sites": 4}, "bonds_of_the_added_Cu": {"O": {"mean_number": 4.0, "mean_length_angstrom": 1.87}}, "formation_energy_in_r2scan_ev": {"mean": 9.65, "standard_deviation": 0.42, "sites": 6}}, {"charge": "−2", "sites_by_where_its_carriers_lie": {"on or beside the defect": 6}, "sites_where_it_is_the_lowest_of_the_charges_tried_somewhere_in_the_gap": 3, "sites_where_the_lowest_charge_is_unknown_as_one_has_no_energy": 3, "sites_by_unpaired_electrons": {"1": 6}, "sites_by_element_with_most_spin": {"Cu": 6}, "spin_on_the_added_Cu_where_the_state_has_unpaired_electrons": {"mean": 0.73, "standard_deviation": 0.03, "sites": 6}, "bonds_of_the_added_Cu": {"O": {"mean_number": 4.0, "mean_length_angstrom": 1.95}}, "formation_energy_in_r2scan_ev": {"mean": 11.2, "standard_deviation": 0.62, "sites": 6}}, {"charge": "−3", "sites_by_where_its_carriers_lie": {"on or beside the defect": 6}, "sites_where_it_is_the_lowest_of_the_charges_tried_somewhere_in_the_gap": 3, "sites_where_the_lowest_charge_is_unknown_as_one_has_no_energy": 3, "sites_by_unpaired_electrons": {"0": 6}, "bonds_of_the_added_Cu": {"O": {"mean_number": 2.7, "mean_length_angstrom": 1.95}, "La": {"mean_number": 0.2, "mean_length_angstrom": 3.44}}, "formation_energy_in_r2scan_ev": {"mean": 14.17, "standard_deviation": 0.73, "sites": 6}}], "film": {"cells": 6, "atoms_in_a_cell": {"La": 20, "O": 70, "Si": 20}, "atoms_of_all_its_cells_by_number_of_bonds_in_r2scan": {"La": {"6": 12, "7": 42, "8": 59, "9": 7}, "O": {"2": 26, "3": 247, "4": 147}, "Si": {"4": 120}}, "density_in_r2scan_rvv10_g_per_cm3": 4.7, "static_dielectric_constant_in_r2scan": 13.55, "electronic_dielectric_constant_in_r2scan": 3.26, "gap_in_hse06_ev": 5.83, "gap_in_r2scan_ev": 4.61, "cells_found_to_trap_one_hole_stably_with_nothing_added_in_hse06": "6 of 6", "level_of_that_hole_above_valence_edge_in_hse06_ev": {"mean": 1.02, "standard_deviation": 0.19, "sites": 6}, "cells_found_to_trap_one_electron_stably_with_nothing_added_in_hse06": "6 of 6", "level_of_that_electron_above_valence_edge_in_hse06_ev": {"mean": 5.15, "standard_deviation": 0.28, "sites": 6}}, "run_times": ["a batch of r²SCAN relaxations in our DFT code, 136 runs (110 atoms): 13 to 929 s each on 16 vCPUs (AMD EPYC, Intel Xeon).", "a batch of HSE06 relaxations in our DFT code, 48 runs (110 atoms): 49 to 3,986 s each on 16 vCPUs (AMD EPYC).", "a batch of HSE06 single points in our DFT code, 6 runs (110 atoms): 350 to 638 s each on 16 vCPUs (AMD EPYC).", "a further HSE06 single point in our DFT code, 3 runs (110 atoms): 216 to 297 s each on 8 vCPUs (Intel Xeon).", "a further HSE06 relaxation in our DFT code: 114 s on 8 vCPUs (Intel Xeon).", "a further HSE06 relaxation in our DFT code, 4 runs (110 atoms): 69 to 268 s each on 16 vCPUs (Intel Xeon).", "a further r²SCAN relaxation in our DFT code, 3 runs (110 atoms): 32 to 88 s each on 16 vCPUs (Intel Xeon).", "a further r²SCAN relaxation in our DFT code, 2 runs (110 atoms): 76 to 167 s each on 8 vCPUs (Intel Xeon)."]}